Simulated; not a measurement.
{"formula": "Ba4MnSb3O12", "space_group": "Im-3m", "property": "magnetic moments under pressure", "method": {"name": "r²SCAN+U (U = 1.7 eV on Mn), from cells of slightly less and more volume with the shape and atoms relaxed, at 0 K", "program": "dft", "known_error": "In our tests of r²SCAN on three strongly magnetic metals, the net moment's fall with pressure was within 12% of the measured one in two of them, but three times too small in YFe₂, and in 29 crystals whose d ln m/d ln V was 1 or more, another meta-GGA found no magnetic order in half, and typically differed by a factor of two in the rest."}, "notes": ["The values leave out spin–orbit coupling.", "The remaining notes are on the crystal's structure and ground state.", "A non-collinear magnetic order, of which none was calculated, may be lower.", "r²SCAN+U can choose the wrong magnetic order, or give one to a crystal that really has none."], "caution": "The crystal's structure or ground state is in some doubt; see the notes after the results.", "structure": {"cell": {"a": 8.305}, "sites": [["Ba", "8c", 0.25, 0.25, 0.25], ["Mn", "2a", 0, 0, 0], ["Sb", "6b", 0, 0.5, 0.5], ["O", "12d", 0.25, 0, 0.5], ["O", "12e", 0.2617, 0, 0]], "relaxed_in": "r²SCAN+U (U = 1.7 eV on Mn)", "starting_structure": "a calculated one from the Alexandria database"}, "values": {"log_moment_slope_with_log_volume": 0.07, "hydrostatic_bulk_modulus_GPa": 137}, "ground_state": {"method": "r²SCAN+U", "program": "dft", "energy_above_hull_meV_per_atom": 25, "magnetic_order": "antiferromagnetic"}, "notes_on_the_results": {"notes": ["With 2% less and more volume (steps of 0.02 in ln V), and the shape and atoms relaxed, in the same magnetic order, the pressure changes by +2.88 and −2.61 GPa, which is a bulk modulus of 137 GPa.", "The integral of the spin density's size, which is 0.25 μB per atom, changes by −0.15% when squeezed and by +0.15% when stretched, so d ln m/d ln V is 0.07.", "The remaining notes are on the crystal's structure and ground state.", "The crystal comes out as a metal with its U, which suits insulators: a U favours moments, and an order of charges or orbitals that would open a gap can be missed."]}, "run_times": {"this_property": ["r²SCAN+U relaxation in a fixed cell, 6 runs (40 atoms, 144 k-points, spin-polarised): from 60 s (3 steps) to 3.1 min (4 steps) on 16 vCPUs, summing to 12 min."]}}